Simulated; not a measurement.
{"formula": "Gd3CuSiS7", "space_group": "P6_3", "property": "band gap", "method": {"name": "HSE06, without phonons or spin–orbit coupling", "program": "dft", "known_error": "In our tests on 80 compounds of Cu or Ag, HSE06 missed the measured gap by 0.35 eV on average, and was usually too narrow."}, "notes": ["The least direct gap is taken within one spin.", "HSE06's band edges were sought on its k-mesh, at points where the ground state's bands lie at or near their edges, and where its own levels pointed to a narrower gap. So a place that symmetry doesn't fix is usually taken from those bands, and is only rough.", "HSE06 with spin–orbit coupling isn't set up here for magnets.", "Coordinates of k are in the reciprocal axes of the conventional cell.", "The remaining notes are on the crystal's structure and ground state.", "r²SCAN can choose the wrong magnetic order, or give one to a crystal that really has none."], "caution": "The crystal's structure or ground state is in some doubt; see the notes after the results.", "values": {"band_gap_eV": 2.6, "gap_type": "indirect", "valence_top_at": "near k = (0, 0, 0.25)", "conduction_bottom_at": "near k = (0.27, 0.37, 0)", "least_direct_gap_eV": 2.79, "least_direct_gap_at": "near k = (0.32, 0.22, 0)", "band_gap_with_spin_orbit_eV": null}, "structure": {"cell": {"a": 9.976, "c": 5.72}, "sites": [["Gd", "6c", 0.1271, 0.3571, 0], ["Cu", "2a", 0, 0, 0.4634], ["Si", "2b", "1/3", "2/3", 0.5888], ["S", "2b", "1/3", "2/3", 0.2217], ["S", "6c", 0.0911, 0.2544, 0.4771], ["S", "6c", 0.1088, 0.5851, 0.7349]], "relaxed_in": "r²SCAN", "starting_structure": "a calculated one from the Materials Project"}, "ground_state": {"method": "r²SCAN", "program": "dft", "energy_above_hull_meV_per_atom": 0, "band_gap_eV": 1.9, "magnetic_order": "ferrimagnetic", "kind_of_order_is_decided_in_this_method": false}, "notes_on_the_results": {"notes": ["Both edges belong to the majority spin.", "The remaining notes are on the crystal's structure and ground state.", "The magnetic order is undecided, since the lowest states are too close to rank with confidence.", "The gap depends on the order: in r²SCAN and on the same k-points, another state, with opposed spins and no net moment, has a gap that is 0.05 eV wider."]}, "run_times": {"this_property": ["HSE06 single point with band energies (24 atoms, 36 k-points, bands at 9 k-points, spin-polarised): 2.6 min on 32 vCPUs (AMD EPYC)."]}}